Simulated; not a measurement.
{"formula": "CsAsF4", "space_group": "P2_1", "property": "effective masses", "method": {"name": "r²SCAN without spin–orbit coupling or phonons, as the bare bands' conductivity masses, averaged over each edge's carriers at 300 K", "program": "The DFT code and BoltzTraP2 26.3.1", "known_error": "We have no test on bands as narrow as its holes', whose masses depend strongly on the functional, and whose real carriers often hop as small polarons, while in our tests the electrons' masses of 12 semiconductors were 8% off HSE06's."}, "notes": ["A carrier's mass is the harmonic mean over directions.", "The distance to the next band is the least at one k-point, among the states within 0.1 eV of the edge.", "Values are capped at 50 mₑ. A heavier mass is only rough, and the interpolation's noise can make it far too light.", "Coordinates of k are in the reciprocal axes of the conventional cell.", "The remaining notes are on the crystal's structure and ground state.", "The gap of a halide in r²SCAN is typically 25 to 35% too narrow, by our tests."], "caution": "Some of these results are doubtful; see the notes after them.", "structure": {"cell": {"a": 6.611, "b": 4.809, "c": 8.495, "beta": 111.87}, "sites": [["Cs", "2a", 0.0985, 0, 0.282], ["As", "2a", 0.4565, 1.0081, 0.8086], ["F", "2a", 0.1544, -0.0049, 0.6623], ["F", "2a", 0.233, 0.4756, 0.0892], ["F", "2a", 0.4529, 0.6437, 0.7804], ["F", "2a", 0.4963, 0.586, 0.3769]], "relaxed_in": "r²SCAN", "starting_structure": "a measured one from the Crystallography Open Database"}, "values": {"electron_mass_mₑ": 1.7, "electron_masses_by_direction_mₑ": {"along b": 0.66, "at 2° from a": 5.2, "at 2° from the normal to the ab plane": 12}, "electron_density_of_states_mass_mₑ": 4.4, "effective_density_of_conduction_states_at_300_K_per_cm3": 2.3e+20, "conduction_bottom_at": "near k = (0, 0.4, 0.5)", "distance_to_the_next_conduction_band_eV": 0.05, "hole_mass_mₑ": 14, "hole_masses_by_direction_mₑ": {"along b": 6.2, "at 5° from c": 20, "at 5° from the normal to the bc plane": "over 50"}, "hole_density_of_states_mass_mₑ": 22, "effective_density_of_valence_states_at_300_K_per_cm3": 2.5e+21, "valence_top_at": "near k = (0.5, 0.31, 0)", "distance_to_the_next_valence_band_eV": 0.0}, "ground_state": {"method": "r²SCAN", "program": "dft", "energy_above_hull_meV_per_atom": 0, "magnetic_order": "none"}, "notes_on_the_results": {"notes": ["Holes, whose edge lies at a point near k = (0.5, 0.31, 0): 6.17 mₑ along b, 19.9 at 5° from c and 150 at 5° from the normal to the bc plane, with a harmonic mean of 13.7. Their density-of-states mass, with all bands and valleys, is 21.6 mₑ. At the edge's own wavevector, the next band lies 0.20 eV lower. Among the states within 0.1 eV of the edge, that vertical distance falls to zero.", "A check of the slopes at some points suggests that the interpolation makes the holes about 9% too light."]}, "run_times": {"this_property": ["r²SCAN single point with band energies, 2 runs (12 atoms, 36 k-points): 7 s (bands at 2 k-points) and 20 s (bands at 66 k-points) on 4 vCPUs (AMD EPYC).", "r²SCAN single point with band energies, 5 runs (12 atoms, 36 k-points): from 12 s to 23 s (both of those: bands at 320 k-points) on 16 vCPUs (AMD EPYC), summing to 91 s.", "BoltzTraP2, band interpolation and Boltzmann transport (12 atoms, 4 bands, 686 irreducible k-points): 25 s on 4 vCPUs (Intel Xeon).", "Together these used 28 vCPU-minutes."]}}